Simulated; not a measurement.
{"film": "amorphous TiO₂", "gas": "H₂O", "bond": "Ti–O", "reaction": "Ti–O + H₂O → Ti–OH + H–O", "method": "Plane-wave PAW DFT in VASP 6.6.1, at Γ, in fixed periodic cells with one molecule and no spin. The learned potential PET-MAD, with D3(BJ), proposed paths from each bond's roomiest sides, chose the bonds that DFT repeats, and chose the optimiser's steps. r²SCAN+rVV10 converged every minimum and saddle on its own forces at 400 eV, and relaxed down both sides of each saddle. Vibrations, and the energies that an outcome or a doubt quotes, are also at those settings. The other energies are single points at those structures, at 600 eV and with harder PAW datasets for most non-metals, in r²SCAN+rVV10, r²SCAN, rev-vdW-DF2 and PBE0-D3(BJ), of which the last three may prefer other structures. The top and the products were also tried as a triplet and with opposed spins, in r²SCAN+rVV10.", "cells": "The film is modelled by 6 periodic cells, with no surface, which were chosen from 8 for a low energy and a wide gap. First the learned potential PET-MAD-S 1.6 quenched them from the melt at a median of about 50 K/ps, with springs to keep hot anions from pairing. r²SCAN, in an earlier build of our DFT code, then aged each by keeping whichever of over 100 local disturbances lowered it, and r²SCAN+rVV10 relaxed it to zero stress. This record uses 3 of them, with their atoms relaxed again in VASP.", "atoms_in_a_cell": {"O": 72, "Ti": 36}, "check_against_measurements": "These reactions missed our check against the literature, which is thin, and covers only H₂O and H₂ at Si–O, Ge–O, Si–Si and Si–N. With zero-point energies, r²SCAN+rVV10's lowest energies of reaction were 0.5 to 1.6 eV under four measured enthalpies, in silica, a sodium silicate and amorphous silicon, with one sign right. That mean error of 1.1 eV, or 530% of their size, misses both our first mark of 35% and the looser 0.3 eV that replaced it. Looking afterwards, we found each measured value between our lowest and typical ones, so these quickly made cells' most strained bonds are probably weaker than those that such measurements see. Only two of three measured orders were right, as H₂ came out harder to free from silicon than from its nitride. Two barriers met their mark of 25% on average, which says little: H₂'s release from silicon was 36% too high, and SiO₂'s typical barrier for H₂O matched a value that a model only extrapolates from the growth of cracks.", "known_errors": "In 14 such reactions of small molecules, all four functionals put the top too low against CCSD(T), by 0.16 to 0.23 eV on average (12 to 18%). So their agreement doesn't bound the error, and a rate may be 10³ to 10⁴ times too high at 25 °C, though tunnelling would raise the true one. Their energies of reaction were 0.03 to 0.05 eV off (4 to 8%). At 26 bonds in films, none of them a sulphide or selenide, our second DFT code agreed in r²SCAN+rVV10 to about 0.01 eV (1 to 2%). So did a 2×2×2 mesh, but for In₂O₃ and silicon's Si–Si, where it was 0.05 to 0.08 eV higher (3 to 13%). The search can miss the molecule's lowest pose near a bond, which leaves a barrier too low. The rest is by the learned potential. In a cell twice as wide, tops moved by 0.05 eV on average (3%) and products by 0.08 eV (13%), mostly down. The choice of random bonds leaves a typical value unsure by about 0.2 eV (11% of a top, and 27% of an energy of reaction), and a lowest value depends on these cells' few most strained bonds. The search is less sure in a film with a metal. In three of six such cases, twice the effort found a top or products 0.3 to 0.4 eV lower (about half the lowest values' mean size). It moved medians by up to 0.4 eV (45% of their mean size) for H₂O, and by up to 1.9 eV (160%) for HBr in Al₂O₃, so a large molecule's typical values in a dense film mean little.", "definitions": "The molecule H–Y splits across one of the film's bonds M–X, to give M–Y and X–H. Here M is Ti, X is O, and Y is the molecule's O. At a metal, Y usually ends among several cations, of which M is only one and needn't be the nearest, so a film's different bonds can give much the same products. Energies over the free gas include the strain of making room in a cell of fixed volume, which a surface would spare, and which can outweigh the bonds' own energies in a dense film or for a large molecule. The molecule reacts alone, inside the film. A second molecule, a surface, a charge or a radical can lower the barrier greatly. Other reactions, as where H goes to an atom that isn't bonded to M, weren't searched, and may be easier or end lower. These products too may lie lower once they have moved further apart. The top is the path's highest saddle, and the barrier counts from the lowest minimum found before it, which is usually the intact molecule near the bond or bound to M. Its way through the film to that minimum isn't included, and may be the slower step. The potential also proposed other forms of the molecule and of the products near the path's two ends, and the ways between those and the path weren't followed. The energy of reaction is that of the products' lowest form found. Where the film relaxed lower once the gas was taken away, energies count from that. Rates are for one bond, by harmonic transition-state theory, with no tunnelling or back reaction. Only the molecule, M, X and X's own H vibrate, none more softly than 60 cm⁻¹. A prefactor goes with the barrier as given, and so holds the zero-point term. The rate at 1 bar is the rate once there times the chance that a molecule is there, in equilibrium with an ideal gas, and free energies have each gas at 1 bar. The film needn't last at these temperatures.", "search": "The cells have 608 such bonds. The potential searched 24 at random, and 24 more whose tops or products were their cell's lowest in a quicker look at the rest. At the random ones it found a saddle at 20, the molecule splitting at another bond first at 2, products that didn't last at 1 and other bonds reacting too or instead at 1. Those counts aren't DFT's.", "summary_eV": {"the lowest top over the free gas": {"r²SCAN+rVV10": -0.45, "r²SCAN": -0.17, "rev-vdW-DF2": -0.25, "PBE0-D3(BJ)": -0.33, "note": "M and X stay bonded."}, "the barrier at the bond with the lowest top": {"r²SCAN+rVV10": 0.59, "r²SCAN": 0.58, "rev-vdW-DF2": 0.61, "PBE0-D3(BJ)": 0.51, "note": "M and X stay bonded."}, "the lowest energy of reaction": {"r²SCAN+rVV10": -0.9, "r²SCAN": -0.59, "rev-vdW-DF2": -0.65, "PBE0-D3(BJ)": -0.76, "note": "M and X stay bonded."}, "a typical top over the free gas": {"r²SCAN+rVV10": 1.1, "r²SCAN": 1.39, "rev-vdW-DF2": 1.27, "PBE0-D3(BJ)": 1.21, "note": "It's over 3 bonds. M and X stay bonded at 3 of them. A doubt at one of them: The path's own end is only 0.18 eV under its top, so the way on to the products' lowest form may pass higher. A doubt at one of them: The path's own end is only 0.01 eV under its top, so the way on to the products' lowest form may pass higher."}, "a typical barrier": {"note": "None is given at a metal, where it would mostly measure dragging a bound molecule from another cation to a crowded bond."}, "a typical energy of reaction": {"r²SCAN+rVV10": 0.46, "r²SCAN": 0.76, "rev-vdW-DF2": 0.64, "PBE0-D3(BJ)": 0.63, "note": "It's over 3 bonds. M and X stay bonded at 3 of them."}}, "methods_agree_on": {"the sign of the lowest energy of reaction": true, "the sign of a typical energy of reaction": true, "the order of the bonds' tops": true, "the order of their energies of reaction": true}, "bonds": [{"cell": 1, "atoms_M_and_X": [77, 25], "chosen_for": "a low top", "outcome": "The path has one saddle. M and X stay bonded in the products.", "over_the_free_gas_and_the_bare_film_eV": {"before the top": {"r²SCAN+rVV10": -1.04, "r²SCAN": -0.75, "rev-vdW-DF2": -0.8, "PBE0-D3(BJ)": -0.9}, "top": {"r²SCAN+rVV10": -0.31, "r²SCAN": -0.01, "rev-vdW-DF2": -0.11, "PBE0-D3(BJ)": -0.14}, "products": {"r²SCAN+rVV10": -0.62, "r²SCAN": -0.33, "rev-vdW-DF2": -0.38, "PBE0-D3(BJ)": -0.5}}, "barrier_eV": {"r²SCAN+rVV10": 0.74, "r²SCAN": 0.74, "rev-vdW-DF2": 0.69, "PBE0-D3(BJ)": 0.76}, "r²SCAN+rVV10": {"zero-point_energies_to_add_eV": {"before the top": 0.12, "top": 0.01, "products": 0.11}, "top's_imaginary_wavenumber_with_the_rest_of_the_film_held_per_cm": 919, "bare_film": {"M's_neighbours_Å": "O 1.78, O 1.88, O 1.90, O 1.93, O 1.93", "X's_neighbours_Å": "Ti 1.88, Ti 1.97, Ti 2.07", "angles_at_X_from_M_degrees": [101, 127], "distances_Å": {"M–X": 1.88}, "Bader_charges": {"M": 2.29, "X": -1.16}, "gap_at_Γ_eV": {"r²SCAN+rVV10": 3.0, "PBE0-D3(BJ)": 4.96}}, "before the top": {"distances_Å": {"M–X": 1.88, "M–Y": 2.3, "Y–H": 0.98, "X–H": 2.59}, "Bader_charges": {"M": 2.32, "X": -1.16, "Y": -1.3, "H": 0.68}, "Y's_neighbours_Å": "H 0.98, H 0.98, Ti 2.30, Ti 2.33", "other_bonds_changed": {"made": {"Ti–O(Y)": 1}}, "gap_at_Γ_eV": {"r²SCAN+rVV10": 3.04, "PBE0-D3(BJ)": 5.0}}, "top": {"distances_Å": {"M–X": 2.05, "M–Y": 2.15, "Y–H": 1.23, "X–H": 1.2}, "Bader_charges": {"M": 2.31, "X": -1.26, "Y": -1.29, "H": 0.64}, "other_bonds_changed": {"made": {"Ti–O(Y)": 1}}, "gap_at_Γ_eV": {"r²SCAN+rVV10": 3.04, "PBE0-D3(BJ)": 5.0}}, "products": {"distances_Å": {"M–X": 2.06, "M–Y": 1.97, "Y–H": 2.11, "X–H": 0.98}, "Bader_charges": {"M": 2.33, "X": -1.27, "Y": -1.26, "H": 0.64}, "Y's_neighbours_Å": "H 0.97, Ti 1.97, Ti 2.12", "other_bonds_changed": {"made": {"Ti–O(Y)": 1}, "parted": {"O–Ti": 1}}, "gap_at_Γ_eV": {"r²SCAN+rVV10": 3.02, "PBE0-D3(BJ)": 5.0}}, "atoms_about_M_at_the_top_Å": "Ti(M) 0.00 0.00 0.00; O 0.02 1.79 0.17; O 1.84 -0.35 0.14; O 0.14 -0.11 -1.94; O -0.04 -1.69 1.03; O(X) -1.92 -0.29 -0.66; H(H) -2.06 0.14 0.46; O(Y) -1.49 0.23 1.54; H -1.55 1.07 2.04; Ti -1.72 0.27 -2.68; Ti -1.63 -1.89 2.15; Ti -2.77 -2.16 -0.91; O -3.12 -1.66 0.97; O -2.74 2.50 0.11; O -2.14 -1.54 -2.76; O -0.60 -1.26 3.62; O -3.55 0.83 -2.47; O -4.20 0.99 1.76; O -3.02 -1.40 3.49; O -4.55 -1.36 -1.52", "rates": {"25 °C": {"log10_prefactor_per_s": 14.6, "log10_rate_once_there_per_s": 2.1, "log10_rate_at_1_bar_per_s": 2.1, "its_range_over_the_methods": [1.7, 2.9], "free_energy_of_reaction_eV": -0.06}, "400 °C": {"log10_prefactor_per_s": 13.6, "log10_rate_once_there_per_s": 8.1, "log10_rate_at_1_bar_per_s": 6.8, "its_range_over_the_methods": [4.7, 6.8], "free_energy_of_reaction_eV": 0.56}, "900 °C": {"log10_prefactor_per_s": 13.3, "log10_rate_once_there_per_s": 10.1, "log10_rate_at_1_bar_per_s": 6.0, "its_range_over_the_methods": [4.7, 6.0], "free_energy_of_reaction_eV": 1.35}}}}, {"cell": 1, "atoms_M_and_X": [86, 22], "chosen_for": "a low top", "outcome": "The path has one saddle. M and X stay bonded in the products.", "over_the_free_gas_and_the_bare_film_eV": {"before the top": {"r²SCAN+rVV10": -1.04, "r²SCAN": -0.74, "rev-vdW-DF2": -0.86, "PBE0-D3(BJ)": -0.84}, "top": {"r²SCAN+rVV10": -0.45, "r²SCAN": -0.17, "rev-vdW-DF2": -0.25, "PBE0-D3(BJ)": -0.33}, "products": {"r²SCAN+rVV10": -0.62, "r²SCAN": -0.33, "rev-vdW-DF2": -0.37, "PBE0-D3(BJ)": -0.53}}, "barrier_eV": {"r²SCAN+rVV10": 0.59, "r²SCAN": 0.58, "rev-vdW-DF2": 0.61, "PBE0-D3(BJ)": 0.51}, "r²SCAN+rVV10": {"zero-point_energies_to_add_eV": {"before the top": 0.13, "top": 0.02, "products": 0.1}, "top's_imaginary_wavenumber_with_the_rest_of_the_film_held_per_cm": 384, "bare_film": {"M's_neighbours_Å": "O 1.77, O 1.88, O 1.92, O 1.95, O 1.96", "X's_neighbours_Å": "Ti 1.90, Ti 1.92, Ti 2.07", "angles_at_X_from_M_degrees": [105, 114], "distances_Å": {"M–X": 1.92}, "Bader_charges": {"M": 2.29, "X": -1.18}, "gap_at_Γ_eV": {"r²SCAN+rVV10": 3.0, "PBE0-D3(BJ)": 4.96}}, "before the top": {"distances_Å": {"M–X": 1.92, "M–Y": 2.53, "Y–H": 0.99, "X–H": 2.2}, "Bader_charges": {"M": 2.31, "X": -1.18, "Y": -1.3, "H": 0.67}, "Y's_neighbours_Å": "H 0.98, H 0.99, Ti 2.24, Ti 2.53", "other_bonds_changed": {"made": {"Ti–O(Y)": 1}}, "gap_at_Γ_eV": {"r²SCAN+rVV10": 3.03, "PBE0-D3(BJ)": 4.98}}, "top": {"distances_Å": {"M–X": 2.07, "M–Y": 2.37, "Y–H": 1.36, "X–H": 1.09}, "Bader_charges": {"M": 2.3, "X": -1.3, "Y": -1.26, "H": 0.66}, "other_bonds_changed": {"made": {"Ti–O(Y)": 1}}, "gap_at_Γ_eV": {"r²SCAN+rVV10": 3.0, "PBE0-D3(BJ)": 4.97}}, "products": {"distances_Å": {"M–X": 2.08, "M–Y": 2.1, "Y–H": 2.17, "X–H": 1.0}, "Bader_charges": {"M": 2.34, "X": -1.32, "Y": -1.24, "H": 0.68}, "Y's_neighbours_Å": "H 0.97, Ti 1.97, Ti 2.10", "other_bonds_changed": {"made": {"Ti–O(Y)": 1}}, "gap_at_Γ_eV": {"r²SCAN+rVV10": 3.0, "PBE0-D3(BJ)": 4.97}}, "atoms_about_M_at_the_top_Å": "Ti(M) 0.00 0.00 0.00; O -0.08 -1.76 0.32; O -1.38 0.37 -1.16; O 1.63 0.21 -1.04; O -1.26 0.54 1.40; O(X) 1.17 0.83 1.49; H(H) 1.21 1.69 0.81; O(Y) 0.67 2.26 -0.29; H 0.25 3.12 -0.11; Ti 1.58 1.94 -2.06; O -0.10 1.55 -2.86; O 2.94 -1.18 0.86; Ti -0.36 1.43 2.93; Ti 2.16 -0.55 2.48; O 0.55 -0.05 3.65; O 0.16 3.19 2.39; O 2.68 2.97 1.89; O 1.70 3.74 -2.04; O 3.54 0.37 3.04", "rates": {"25 °C": {"log10_prefactor_per_s": 14.5, "log10_rate_once_there_per_s": 4.5, "log10_rate_at_1_bar_per_s": 4.5, "its_range_over_the_methods": [4.1, 5.9], "free_energy_of_reaction_eV": -0.06}, "400 °C": {"log10_prefactor_per_s": 13.5, "log10_rate_once_there_per_s": 9.1, "log10_rate_at_1_bar_per_s": 7.8, "its_range_over_the_methods": [5.7, 7.8], "free_energy_of_reaction_eV": 0.58}, "900 °C": {"log10_prefactor_per_s": 13.3, "log10_rate_once_there_per_s": 10.7, "log10_rate_at_1_bar_per_s": 6.6, "its_range_over_the_methods": [5.3, 6.6], "free_energy_of_reaction_eV": 1.38}}}}, {"cell": 1, "atoms_M_and_X": [102, 9], "chosen_for": "being typical", "outcome": "The path has one saddle. The barrier counts from another minimum of the molecule's, which lies 0.50 eV under the path's start. The molecule rests on another atom than M, and the barrier includes its move from there, where it may split more easily. With the rest of the film held, the reacting atoms have no unstable vibration at the top, so their softest stands in for it, and any rate is rougher. The products' lowest form is 0.53 eV under the path's own end. M and X stay bonded in the products.", "over_the_free_gas_and_the_bare_film_eV": {"before the top": {"r²SCAN+rVV10": 0.92, "r²SCAN": 1.23, "rev-vdW-DF2": 1.03, "PBE0-D3(BJ)": 1.17}, "top": {"r²SCAN+rVV10": 1.4, "r²SCAN": 1.69, "rev-vdW-DF2": 1.51, "PBE0-D3(BJ)": 1.58}, "products": {"r²SCAN+rVV10": 0.68, "r²SCAN": 1.0, "rev-vdW-DF2": 0.81, "PBE0-D3(BJ)": 0.98}}, "barrier_eV": {"r²SCAN+rVV10": 0.48, "r²SCAN": 0.47, "rev-vdW-DF2": 0.48, "PBE0-D3(BJ)": 0.4}, "r²SCAN+rVV10": {"zero-point_energies_to_add_eV": {"before the top": 0.1, "top": 0.07, "products": 0.12}, "bare_film": {"M's_neighbours_Å": "O 1.87, O 1.88, O 1.94, O 2.01, O 2.02, O 2.17", "X's_neighbours_Å": "Ti 1.86, Ti 2.02, Ti 2.03", "angles_at_X_from_M_degrees": [101, 138], "distances_Å": {"M–X": 2.02}, "Bader_charges": {"M": 2.34, "X": -1.18}, "gap_at_Γ_eV": {"r²SCAN+rVV10": 3.0, "PBE0-D3(BJ)": 4.96}}, "before the top": {"distances_Å": {"M–X": 2.11, "M–Y": 2.63, "Y–H": 1.04, "X–H": 3.24}, "Bader_charges": {"M": 2.34, "X": -1.18, "Y": -1.33, "H": 0.65}, "Y's_neighbours_Å": "H 0.98, H 1.04, Ti 2.03", "other_bonds_changed": {"made": {"O–Ti": 1, "Ti–O(Y)": 1}, "parted": {"O–Ti": 1}}, "gap_at_Γ_eV": {"r²SCAN+rVV10": 2.88, "PBE0-D3(BJ)": 4.83}}, "top": {"distances_Å": {"M–X": 2.66, "M–Y": 2.6, "Y–H": 1.07, "X–H": 1.42}, "Bader_charges": {"M": 2.3, "X": -1.2, "Y": -1.3, "H": 0.63}, "other_bonds_changed": {"made": {"O–Ti": 2, "Ti–O(Y)": 1}, "parted": {"O–Ti": 2}}, "gap_at_Γ_eV": {"r²SCAN+rVV10": 2.92, "PBE0-D3(BJ)": 4.86}}, "products": {"distances_Å": {"M–X": 2.27, "M–Y": 2.17, "Y–H": 3.3, "X–H": 0.99}, "Bader_charges": {"M": 2.35, "X": -1.3, "Y": -1.25, "H": 0.64}, "Y's_neighbours_Å": "H 0.98, Ti 2.04, Ti 2.17", "other_bonds_changed": {"made": {"O–Ti": 1, "Ti–O(Y)": 1}, "parted": {"O–Ti": 1}}, "gap_at_Γ_eV": {"r²SCAN+rVV10": 2.81, "PBE0-D3(BJ)": 4.76}}, "atoms_about_M_at_the_top_Å": "Ti(M) 0.00 0.00 0.00; O -0.33 0.53 1.72; O 1.84 -0.33 0.03; O 0.77 1.54 -0.84; O -1.72 0.36 -0.80; O -0.37 -1.77 -1.05; H(H) -0.44 -1.88 1.35; O(Y) 0.57 -1.88 1.71; O(X) -1.81 -1.61 1.09; Ti -2.54 -1.47 -0.75; H 0.82 -2.83 1.74; Ti -0.23 -1.33 3.62; Ti 0.46 -3.81 -0.63; O 1.41 -0.30 3.79; O -1.17 -3.95 0.21; Ti -2.32 -3.32 1.70; O -0.96 -3.32 2.95; O -4.33 -0.46 1.68; O 1.59 -4.34 0.85; O -3.68 -2.94 0.13", "rates": {"25 °C": {"log10_prefactor_per_s": 13.0, "log10_rate_once_there_per_s": 5.0, "log10_rate_at_1_bar_per_s": -20.0, "its_range_over_the_methods": [-25.0, -20.0], "free_energy_of_reaction_eV": 1.26}, "400 °C": {"log10_prefactor_per_s": 13.0, "log10_rate_once_there_per_s": 9.4, "log10_rate_at_1_bar_per_s": -6.6, "its_range_over_the_methods": [-8.8, -6.6], "free_energy_of_reaction_eV": 1.9}, "900 °C": {"log10_prefactor_per_s": 12.9, "log10_rate_once_there_per_s": 10.9, "log10_rate_at_1_bar_per_s": -1.9, "its_range_over_the_methods": [-3.2, -1.9], "free_energy_of_reaction_eV": 2.73}}}, "doubts": ["Some of these results are doubtful; see the notes after them."], "notes_on_the_results": {"doubts": ["The path's own end is only 0.18 eV under its top, so the way on to the products' lowest form may pass higher."]}}, {"cell": 1, "atoms_M_and_X": [108, 45], "chosen_for": "being typical", "no_result": "r²SCAN+rVV10 gave no result here. The products fell back."}, {"cell": 2, "atoms_M_and_X": [98, 43], "chosen_for": "being typical", "outcome": "The path has one saddle. The molecule rests on another atom than M, and the barrier includes its move from there, where it may split more easily. With the rest of the film held, the reacting atoms have no unstable vibration at the top, so their softest stands in for it, and any rate is rougher. The products' lowest form is 0.27 eV under the path's own end. M and X stay bonded in the products.", "over_the_free_gas_and_the_bare_film_eV": {"before the top": {"r²SCAN+rVV10": 0.14, "r²SCAN": 0.42, "rev-vdW-DF2": 0.35, "PBE0-D3(BJ)": 0.27}, "top": {"r²SCAN+rVV10": 0.98, "r²SCAN": 1.26, "rev-vdW-DF2": 1.19, "PBE0-D3(BJ)": 1.05}, "products": {"r²SCAN+rVV10": 0.41, "r²SCAN": 0.69, "rev-vdW-DF2": 0.64, "PBE0-D3(BJ)": 0.48}}, "barrier_eV": {"r²SCAN+rVV10": 0.84, "r²SCAN": 0.84, "rev-vdW-DF2": 0.83, "PBE0-D3(BJ)": 0.78}, "r²SCAN+rVV10": {"zero-point_energies_to_add_eV": {"before the top": 0.14, "top": 0.09, "products": 0.13}, "bare_film": {"M's_neighbours_Å": "O 1.77, O 1.88, O 1.96, O 1.99, O 2.22, O 2.24", "X's_neighbours_Å": "Ti 1.77, Ti 1.93", "angles_at_X_from_M_degrees": [155], "distances_Å": {"M–X": 1.77}, "Bader_charges": {"M": 2.29, "X": -1.1}, "gap_at_Γ_eV": {"r²SCAN+rVV10": 3.0, "PBE0-D3(BJ)": 4.97}}, "before the top": {"distances_Å": {"M–X": 1.8, "M–Y": 3.25, "Y–H": 1.02, "X–H": 1.42}, "Bader_charges": {"M": 2.28, "X": -1.17, "Y": -1.27, "H": 0.64}, "Y's_neighbours_Å": "H 0.98, H 1.02, Ti 2.11", "other_bonds_changed": {"made": {"Ti–O(Y)": 1}}, "gap_at_Γ_eV": {"r²SCAN+rVV10": 3.04, "PBE0-D3(BJ)": 5.0}}, "top": {"distances_Å": {"M–X": 1.94, "M–Y": 2.21, "Y–H": 1.59, "X–H": 1.01}, "Bader_charges": {"M": 2.32, "X": -1.25, "Y": -1.24, "H": 0.65}, "other_bonds_changed": {"made": {"Ti–O(Y)": 1}, "parted": {"O–Ti(M)": 1, "O–Ti": 1}}, "gap_at_Γ_eV": {"r²SCAN+rVV10": 2.84, "PBE0-D3(BJ)": 4.88}}, "products": {"distances_Å": {"M–X": 1.99, "M–Y": 1.89, "Y–H": 3.38, "X–H": 0.98}, "Bader_charges": {"M": 2.32, "X": -1.27, "Y": -1.19, "H": 0.64}, "Y's_neighbours_Å": "H 0.98, Ti 1.89, Ti 2.31", "other_bonds_changed": {"made": {"Ti–O(Y)": 1}, "parted": {"O–Ti(M)": 1}}, "gap_at_Γ_eV": {"r²SCAN+rVV10": 3.0, "PBE0-D3(BJ)": 4.95}}, "atoms_about_M_at_the_top_Å": "Ti(M) 0.00 0.00 0.00; O 0.85 -0.16 1.64; O -1.48 1.10 0.31; O(X) 0.86 -1.34 -1.11; O 0.96 1.73 0.12; H(H) 0.70 -0.77 -1.92; O(Y) 0.28 0.76 -2.05; O -0.84 -1.90 0.90; H 1.17 1.15 -2.14; O -2.46 -1.15 -0.90; Ti 1.38 1.65 2.09; O -1.97 0.63 -2.47; O -1.43 -2.85 -2.24; Ti 2.43 -2.41 -1.86; O 3.24 -2.24 -0.16; O -0.68 -0.88 -3.85; Ti -0.70 1.18 -3.89; O 2.45 2.58 -2.15; O 2.61 -1.27 -3.24; O 1.16 -3.65 -2.26; O -0.17 3.03 -3.38; O 1.19 1.41 -4.28", "rates": {"25 °C": {"log10_prefactor_per_s": 13.6, "log10_rate_once_there_per_s": -0.6, "log10_rate_at_1_bar_per_s": -13.2, "its_range_over_the_methods": [-17.9, -13.2], "free_energy_of_reaction_eV": 1.0}, "400 °C": {"log10_prefactor_per_s": 13.4, "log10_rate_once_there_per_s": 7.2, "log10_rate_at_1_bar_per_s": -3.5, "its_range_over_the_methods": [-5.6, -3.5], "free_energy_of_reaction_eV": 1.66}, "900 °C": {"log10_prefactor_per_s": 13.4, "log10_rate_once_there_per_s": 9.8, "log10_rate_at_1_bar_per_s": 0.0, "its_range_over_the_methods": [-1.2, 0.0], "free_energy_of_reaction_eV": 2.49}}}}, {"cell": 3, "atoms_M_and_X": [84, 27], "chosen_for": "low products", "outcome": "The path has one saddle. The products' lowest form is 0.64 eV under the path's own end. M and X stay bonded in the products.", "over_the_free_gas_and_the_bare_film_eV": {"before the top": {"r²SCAN+rVV10": 0.23, "r²SCAN": 0.51, "rev-vdW-DF2": 0.5, "PBE0-D3(BJ)": 0.25}, "top": {"r²SCAN+rVV10": 0.6, "r²SCAN": 0.87, "rev-vdW-DF2": 0.84, "PBE0-D3(BJ)": 0.61}, "products": {"r²SCAN+rVV10": -0.9, "r²SCAN": -0.59, "rev-vdW-DF2": -0.65, "PBE0-D3(BJ)": -0.76}}, "barrier_eV": {"r²SCAN+rVV10": 0.37, "r²SCAN": 0.36, "rev-vdW-DF2": 0.35, "PBE0-D3(BJ)": 0.36}, "r²SCAN+rVV10": {"zero-point_energies_to_add_eV": {"before the top": 0.1, "top": 0.04, "products": 0.13}, "top's_imaginary_wavenumber_with_the_rest_of_the_film_held_per_cm": 295, "bare_film": {"M's_neighbours_Å": "O 1.78, O 1.82, O 1.89, O 1.97, O 2.13", "X's_neighbours_Å": "Ti 1.82, Ti 1.83", "angles_at_X_from_M_degrees": [146], "distances_Å": {"M–X": 1.82}, "Bader_charges": {"M": 2.27, "X": -1.11}, "gap_at_Γ_eV": {"r²SCAN+rVV10": 3.0, "PBE0-D3(BJ)": 4.96}}, "before the top": {"distances_Å": {"M–X": 1.95, "M–Y": 2.15, "Y–H": 0.99, "X–H": 2.4}, "Bader_charges": {"M": 2.29, "X": -1.2, "Y": -1.31, "H": 0.68}, "Y's_neighbours_Å": "H 0.99, H 1.04, Ti 2.15, Ti 2.15", "other_bonds_changed": {"made": {"O(X)–Ti": 1, "Ti–O(Y)": 1}}, "gap_at_Γ_eV": {"r²SCAN+rVV10": 2.98, "PBE0-D3(BJ)": 4.89}}, "top": {"distances_Å": {"M–X": 2.14, "M–Y": 2.1, "Y–H": 1.12, "X–H": 1.3}, "Bader_charges": {"M": 2.28, "X": -1.24, "Y": -1.27, "H": 0.61}, "other_bonds_changed": {"made": {"O(X)–Ti": 1, "Ti–O(Y)": 1}}, "gap_at_Γ_eV": {"r²SCAN+rVV10": 3.0, "PBE0-D3(BJ)": 4.94}}, "products": {"distances_Å": {"M–X": 2.06, "M–Y": 2.02, "Y–H": 3.31, "X–H": 0.99}, "Bader_charges": {"M": 2.31, "X": -1.24, "Y": -1.27, "H": 0.66}, "Y's_neighbours_Å": "H 0.99, Ti 2.02, Ti 2.06, Ti 2.31", "other_bonds_changed": {"made": {"O–Ti": 4, "Ti–O(Y)": 2}, "parted": {"O–Ti": 1}}, "gap_at_Γ_eV": {"r²SCAN+rVV10": 2.97, "PBE0-D3(BJ)": 4.91}}, "atoms_about_M_at_the_top_Å": "Ti(M) 0.00 0.00 0.00; O 1.59 0.70 0.37; O -0.53 0.19 1.79; O 0.43 -1.74 0.60; O -0.77 -1.22 -1.49; O(Y) 0.32 1.43 -1.50; H(H) -0.57 1.80 -0.94; O(X) -1.48 1.55 -0.06; H 0.96 2.06 -1.08; Ti -0.45 -1.67 2.31; Ti -1.41 2.09 2.02; O 1.82 -0.33 -2.85; O -2.86 0.23 -1.96; Ti -2.67 2.03 -1.56; O -0.43 0.05 -3.80; O 1.21 3.64 -0.30; Ti 0.96 1.29 -3.55; O -3.02 1.26 2.24; O -1.44 3.80 1.13; O 0.46 3.18 -3.10; O 2.75 2.01 -3.06; O -2.10 2.16 -3.48; O -1.91 3.84 -1.74", "rates": {"25 °C": {"log10_prefactor_per_s": 13.7, "log10_rate_once_there_per_s": 7.5, "log10_rate_at_1_bar_per_s": -6.0, "its_range_over_the_methods": [-10.5, -6.0], "free_energy_of_reaction_eV": -0.3}, "400 °C": {"log10_prefactor_per_s": 13.3, "log10_rate_once_there_per_s": 10.5, "log10_rate_at_1_bar_per_s": -0.4, "its_range_over_the_methods": [-2.5, -0.4], "free_energy_of_reaction_eV": 0.37}, "900 °C": {"log10_prefactor_per_s": 13.1, "log10_rate_once_there_per_s": 11.5, "log10_rate_at_1_bar_per_s": 1.6, "its_range_over_the_methods": [0.4, 1.6], "free_energy_of_reaction_eV": 1.24}}}}, {"cell": 3, "atoms_M_and_X": [101, 44], "chosen_for": "being typical", "outcome": "The path has one saddle. With the rest of the film held, the reacting atoms have no unstable vibration at the top, so their softest stands in for it, and any rate is rougher. The products' lowest form is 0.64 eV under the path's own end. M and X stay bonded in the products.", "over_the_free_gas_and_the_bare_film_eV": {"before the top": {"r²SCAN+rVV10": 0.33, "r²SCAN": 0.63, "rev-vdW-DF2": 0.48, "PBE0-D3(BJ)": 0.47}, "top": {"r²SCAN+rVV10": 0.93, "r²SCAN": 1.22, "rev-vdW-DF2": 1.12, "PBE0-D3(BJ)": 1.0}, "products": {"r²SCAN+rVV10": 0.27, "r²SCAN": 0.58, "rev-vdW-DF2": 0.47, "PBE0-D3(BJ)": 0.42}}, "barrier_eV": {"r²SCAN+rVV10": 0.61, "r²SCAN": 0.59, "rev-vdW-DF2": 0.64, "PBE0-D3(BJ)": 0.53}, "r²SCAN+rVV10": {"zero-point_energies_to_add_eV": {"before the top": 0.1, "top": 0.05, "products": 0.14}, "bare_film": {"M's_neighbours_Å": "O 1.91, O 1.92, O 1.92, O 1.92, O 1.97, O 2.05", "X's_neighbours_Å": "Ti 1.92, Ti 1.94, Ti 2.10", "angles_at_X_from_M_degrees": [97, 155], "distances_Å": {"M–X": 1.92}, "Bader_charges": {"M": 2.31, "X": -1.18}, "gap_at_Γ_eV": {"r²SCAN+rVV10": 3.0, "PBE0-D3(BJ)": 4.96}}, "before the top": {"distances_Å": {"M–X": 2.03, "M–Y": 2.05, "Y–H": 1.03, "X–H": 2.38}, "Bader_charges": {"M": 2.33, "X": -1.16, "Y": -1.3, "H": 0.65}, "Y's_neighbours_Å": "H 1.03, H 1.04, Ti 2.05, Ti 2.26", "other_bonds_changed": {"made": {"Ti–O(Y)": 1}}, "gap_at_Γ_eV": {"r²SCAN+rVV10": 2.9, "PBE0-D3(BJ)": 4.87}}, "top": {"distances_Å": {"M–X": 2.45, "M–Y": 2.04, "Y–H": 1.26, "X–H": 1.11}, "Bader_charges": {"M": 2.32, "X": -1.24, "Y": -1.27, "H": 0.62}, "other_bonds_changed": {"made": {"Ti–O(Y)": 1}}, "gap_at_Γ_eV": {"r²SCAN+rVV10": 2.98, "PBE0-D3(BJ)": 4.94}}, "products": {"distances_Å": {"M–X": 2.08, "M–Y": 1.94, "Y–H": 3.24, "X–H": 0.98}, "Bader_charges": {"M": 2.34, "X": -1.25, "Y": -1.23, "H": 0.63}, "Y's_neighbours_Å": "H 0.98, Ti 1.94, Ti 2.17", "other_bonds_changed": {"made": {"Ti–O(Y)": 1}}, "gap_at_Γ_eV": {"r²SCAN+rVV10": 2.72, "PBE0-D3(BJ)": 4.71}}, "atoms_about_M_at_the_top_Å": "Ti(M) 0.00 0.00 0.00; O 0.94 -1.62 0.26; O 0.20 0.35 1.86; O -1.62 1.06 0.20; O -1.28 -1.37 -0.51; O(Y) -0.23 0.18 -2.02; O 0.81 1.88 -0.10; H(H) 1.02 0.16 -1.84; O(X) 2.03 0.15 -1.37; H -0.50 1.10 -2.26; Ti 0.00 -2.90 -0.67; Ti -1.52 1.04 2.34; Ti 2.71 1.74 -0.28; Ti -1.86 -1.28 -2.39; O -0.19 -2.41 -2.46; O -2.58 0.45 -2.30; O -1.17 2.66 -2.07; O 3.92 0.31 0.41; Ti 2.77 0.43 -3.16; O 1.20 0.16 -4.11; O 2.47 -1.69 -3.07; O 3.63 1.78 -1.96; Ti 0.76 -1.81 -4.06; O -1.17 -1.26 -4.28; O -1.14 1.43 -4.44", "rates": {"25 °C": {"log10_prefactor_per_s": 13.5, "log10_rate_once_there_per_s": 3.3, "log10_rate_at_1_bar_per_s": -11.8, "its_range_over_the_methods": [-16.8, -11.8], "free_energy_of_reaction_eV": 0.88}, "400 °C": {"log10_prefactor_per_s": 13.3, "log10_rate_once_there_per_s": 8.8, "log10_rate_at_1_bar_per_s": -3.1, "its_range_over_the_methods": [-5.3, -3.1], "free_energy_of_reaction_eV": 1.54}, "900 °C": {"log10_prefactor_per_s": 13.3, "log10_rate_once_there_per_s": 10.7, "log10_rate_at_1_bar_per_s": 0.0, "its_range_over_the_methods": [-1.3, 0.0], "free_energy_of_reaction_eV": 2.38}}}, "doubts": ["Some of these results are doubtful; see the notes after them."], "notes_on_the_results": {"doubts": ["The path's own end is only 0.01 eV under its top, so the way on to the products' lowest form may pass higher."]}}], "run_times": ["r²SCAN+rVV10 relaxation of the film alone, in VASP, 3 runs (108 atoms): 407 to 551 s each on 16 vCPUs (AMD EPYC, Intel Xeon).", "a search for the reaction's paths with the learned potential PET-MAD and D3(BJ), 3 runs (111 atoms): 5,971 to 7,697 s each on 8 vCPUs (AMD EPYC, Intel Xeon).", "r²SCAN+rVV10 search for the saddle and its two sides, in VASP, with the learned potential PET-MAD choosing the steps, 7 runs (111 atoms): 1,820 to 9,132 s each on 16 vCPUs (AMD EPYC, Intel Xeon).", "r²SCAN+rVV10 relaxation of the products, in VASP, with the learned potential PET-MAD choosing the steps, 7 runs (111 atoms): 330 to 815 s each on 16 vCPUs (AMD EPYC, Intel Xeon).", "single points in r²SCAN+rVV10, then rev-vdW-DF2, then r²SCAN, then PBE0-D3(BJ), in VASP, 22 runs (3 to 111 atoms): 158 to 8,943 s each on 16 vCPUs (AMD EPYC, Intel Xeon).", "r²SCAN+rVV10 vibrations of the reacting atoms, by finite differences, in VASP, 24 runs (108 to 111 atoms): 1,040 to 4,047 s each on 16 vCPUs (AMD EPYC, Intel Xeon).", "r²SCAN+rVV10 single points with no spin, opposed spins and as a triplet, in VASP, 12 runs (111 atoms): 1,076 to 2,806 s each on 16 vCPUs (AMD EPYC, Intel Xeon).", "r²SCAN+rVV10 relaxation of the film once the gas is taken out, in VASP, with the learned potential PET-MAD choosing the steps, 6 runs (108 atoms): 576 to 1,460 s each on 16 vCPUs (AMD EPYC, Intel Xeon).", "r²SCAN+rVV10 relaxation and vibrations of the free gas, in VASP (3 atoms): 507 s on 16 vCPUs (Intel Xeon)."]}